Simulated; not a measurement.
{"formula": "C5H4O3", "space_group": "P2_1/c", "property": "spin–orbit splittings at the band edges", "method": {"name": "r²SCAN with spin–orbit coupling", "program": "dft", "known_error": "In our tests on 11 semiconductors with no atom heavier than tellurium, r²SCAN's split-off energies were typically 5% under the measured ones (in Carrier and Wei, arXiv:cond-mat/0403409), while its gaps are usually too narrow, and its spin splittings have had only one test against measurement (Sakano et al., arXiv:1205.3005)."}, "notes": ["The bands, and so the gap, were made self-consistent with spin–orbit coupling, with no atom moved.", "The crystal has an inversion, which with time reversal keeps every level twofold, so no band's spins are split.", "Coordinates of k are in the reciprocal axes of the conventional cell.", "The remaining notes are on the crystal's structure and ground state.", "In a crystal of molecules, the gap in r²SCAN+rVV10 was typically 35 to 45% narrower than by G₀W₀ in our tests."], "structure": {"cell": {"a": 5.001, "b": 5.793, "c": 15.622, "beta": 87.68}, "sites": [["C", "4e", 0.0198, 0.2205, 0.3811], ["C", "4e", 0.0518, 0.5521, 0.622], ["C", "4e", 0.1512, 0.5997, 0.175], ["C", "4e", 0.2267, 0.1223, 0.4327], ["C", "4e", 0.3117, 0.7383, 0.7082], ["H", "4e", 0.0222, 0.6011, 0.4082], ["H", "4e", 0.1481, 0.0828, 0.6888], ["H", "4e", 0.4665, 0.7428, 0.7541], ["H", "4e", 0.4964, 0.697, 0.99], ["O", "4e", 0.2537, 0.5251, 0.6755], ["O", "4e", 0.2687, 0.5881, 0.9349], ["O", "4e", 0.3606, 0.2253, 0.9761]], "relaxed_in": "r²SCAN+rVV10", "starting_structure": "a measured one from the Crystallography Open Database"}, "values": {"r²SCAN_gap_without_the_coupling_eV": 3.74, "r²SCAN_gap_with_the_coupling_eV": 3.74, "valence_top_at": "zone-boundary point k = (0.5, 0, 0)", "conduction_bottom_at": "near k = (0, 0.21, 0)", "valence_spin_splitting_meV": 0, "valence_spin_splitting_coefficient_α_eV_Å": 0, "conduction_spin_splitting_meV": 0, "conduction_spin_splitting_coefficient_α_eV_Å": 0}, "ground_state": {"method": "r²SCAN+rVV10", "program": "dft", "energy_above_hull_meV_per_atom": 250, "magnetic_order": "none"}, "notes_on_the_results": {"notes": ["Without the coupling, neither edge is a threefold level that lies clear of the other bands, so no split-off energy is given.", "The remaining notes are on the crystal's structure and ground state.", "Its volume ends 9% smaller than in the measured structure from which it began. The calculation leaves out thermal and zero-point expansion."]}, "run_times": {"this_property": ["r²SCAN single point, 2 runs (48 atoms): 4 s (24 k-points) and 11 s (100 k-points) on 16 vCPUs (AMD EPYC).", "r²SCAN single point with band energies, 2 runs (48 atoms, 24 k-points): 6 s (bands at 19 k-points) and 8 s (bands at 60 k-points) on 16 vCPUs (AMD EPYC).", "r²SCAN+SOC single point with band energies (48 atoms, 24 k-points, with a search for the band edges over many further k-points): 15 s on 16 vCPUs (Intel Xeon).", "Together these used 12 vCPU-minutes."]}}